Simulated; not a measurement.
{"formula": "CdZnS2", "space_group": "I-42d", "property": "spin–orbit splittings at the band edges", "method": {"name": "r²SCAN with spin–orbit coupling", "program": "dft", "known_error": "In our tests on 11 semiconductors with no atom heavier than tellurium, r²SCAN's split-off energies were typically 5% under the measured ones (in Carrier and Wei, arXiv:cond-mat/0403409), while its gaps are usually too narrow, and its spin splittings have had only one test against measurement (Sakano et al., arXiv:1205.3005)."}, "notes": ["The bands, and so the gap, were made self-consistent with spin–orbit coupling, with no atom moved.", "The remaining notes are on the crystal's structure and ground state.", "The gap in r²SCAN is typically 20 to 30% too narrow, by our tests."], "values": {"r²SCAN_gap_without_the_coupling_eV": 1.98, "r²SCAN_gap_with_the_coupling_eV": 1.97, "valence_top_at": "Γ", "conduction_bottom_at": "Γ", "valence_spin_splitting_meV": 0, "valence_spin_splitting_coefficient_α_eV_Å": "under 0.05", "conduction_spin_splitting_meV": 0, "conduction_spin_splitting_coefficient_α_eV_Å": "under 0.05"}, "structure": {"cell": {"a": 5.661, "c": 11.117}, "sites": [["Cd", "4a", 0, 0, 0], ["Zn", "4b", 0, 0, 0.5], ["S", "8d", 0.2803, 0.25, 0.125]], "relaxed_in": "r²SCAN", "starting_structure": "a calculated one from the Alexandria database"}, "ground_state": {"method": "r²SCAN", "program": "dft", "energy_above_hull_meV_per_atom": 8, "magnetic_order": "none"}, "notes_on_the_results": {"notes": ["Without the coupling, the valence edge at Γ has three levels within 25 meV. With it, the second pair of levels there lies 18 meV lower than the first, and the third 62 meV lower. The closest fit to one threefold level has a split-off energy of 49 meV. That doesn't count as a value, since unrelated levels can fit so small an energy by chance.", "Without the coupling, the conduction edge isn't a threefold level that lies clear of the other bands, so it gets no split-off energy.", "Spins at the valence edge: the band's two branches lie within 1 meV of each other. Near Γ they have no splitting that is linear in k, or one with a coefficient under 0.05 eV Å.", "Spins at the conduction edge: the band's two branches lie within 1 meV of each other. Near Γ they have no splitting that is linear in k, or one with a coefficient under 0.05 eV Å."]}, "run_times": {"this_property": ["r²SCAN+SOC single point with band energies (8 atoms, 75 k-points, with a search for the band edges over many further k-points): 33 s on 16 vCPUs (AMD EPYC)."]}}